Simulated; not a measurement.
{"formula": "NaAgCO3", "space_group": "C2/c", "property": "electric field gradients and quadrupole couplings", "method": {"name": "r²SCAN", "program": "dft", "known_error": "In our tests on 74 crystals, 83 quadrupole couplings of various elements lay typically 10% from the measured ones, and within 25% four times in five, though small ones can be far off."}, "notes": ["The gradients are for atoms at rest. Vzz is the tensor's principal value of largest size. A coupling is the size of eQVzz/h, for the isotope's tabulated quadrupole moment Q (Stone, IAEA, INDC(NDS)-0833, 2021). A site's number counts its element's sites in the structure's order.", "The remaining notes are on the crystal's structure and ground state.", "r²SCAN puts Cu's and Ag's filled d levels too high, so such a compound's gap is typically 0.8 to 1.5 eV too narrow, and can close."], "caution": "Some of these results are doubtful; see the notes after them.", "values": {"sites": {"Na": {"Vzz_1e21_V_per_m2": 1.18, "asymmetry": 0.77, "Vzz_axis": "at 76° to its shortest bond (to O)", "isotope": "23Na", "quadrupole_coupling_size_MHz": 2.98, "highest_NQR_line_MHz": 1.63}, "Ag1": {"Vzz_1e21_V_per_m2": -17.9, "asymmetry": 0.04}, "Ag2": {"Vzz_1e21_V_per_m2": -17.0, "asymmetry": 0.01}, "C": {"Vzz_1e21_V_per_m2": 2.81, "asymmetry": 0.28}, "O1": {"Vzz_1e21_V_per_m2": 12.9, "asymmetry": 0.33, "isotope": "17O", "quadrupole_coupling_size_MHz": 7.96, "highest_NQR_line_MHz": 2.34}, "O2": {"Vzz_1e21_V_per_m2": 12.4, "asymmetry": 0.37, "isotope": "17O", "quadrupole_coupling_size_MHz": 7.65, "highest_NQR_line_MHz": 2.24}, "O3": {"Vzz_1e21_V_per_m2": -12.2, "asymmetry": 0.98, "isotope": "17O", "quadrupole_coupling_size_MHz": 7.58, "highest_NQR_line_MHz": 2.01}}}, "structure": {"cell": {"a": 20.205, "b": 5.99, "c": 5.187, "beta": 103.23}, "sites": [["Na", "8f", 0.1879, 0.21, 0.1773], ["Ag", "4e", 0, 0.1451, 0.25], ["Ag", "4e", 0, 0.6383, 0.25], ["C", "8f", 0.1357, 0.236, 0.64], ["O", "8f", 0.1036, 0.1429, 0.4216], ["O", "8f", 0.106, 0.3525, 0.7897], ["O", "8f", 0.1998, 0.2068, 0.709]], "relaxed_in": "r²SCAN", "starting_structure": "a guess, made by putting other elements into another crystal's structure, and relaxing or resizing it with learned potentials"}, "ground_state": {"method": "r²SCAN", "program": "dft", "energy_above_hull_meV_per_atom": 7, "magnetic_order": "none"}, "notes_on_the_results": {"notes": ["Where the asymmetry is near 1, Vzz's sign and axis say little.", "The remaining notes are on the crystal's structure and ground state.", "The crystal's relaxation began in space group P1 with 24 atoms in the primitive cell, and ended within 0.03 Å of the higher symmetry of space group C2/c.", "The crystal lies 7 meV per atom above another structure of this formula, one from our own calculations in space group P2_1/c."]}, "run_times": {"this_property": ["r²SCAN single point with electric field gradients (24 atoms, 120 k-points): 10 s on 16 vCPUs (Intel Xeon)."]}}